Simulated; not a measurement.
{"formula": "Cd2PbSiAs4", "space_group": "I-4", "property": "refractive index and optical absorption", "method": {"name": "r²SCAN+rVV10 by independent particles, moved to HSE06's gap, without excitons, local fields, phonons or spin–orbit coupling", "program": "dft"}, "notes": ["The remaining notes are on the crystal's structure and ground state.", "Without spin–orbit coupling, the gap in r²SCAN+rVV10 of a compound of Pb, Bi or Po can be far wider than the real one, as it is in PbTe and Bi₂Te₃.", "With spin–orbit coupling a gap in r²SCAN+rVV10 is usually too narrow, so it needn't be nearer the real one than the gap without."], "caution": "Some of these results are doubtful; see the notes after them.", "values": {"refractive_index_at_589_nm": null, "onset_of_direct_absorption_at_1_per_μm_eV": null}, "structure": {"cell": {"a": 6.029, "c": 11.663}, "sites": [["Cd", "2a", 0, 0, 0], ["Cd", "2c", 0, 0.5, 0.25], ["Pb", "2b", 0, 0, 0.5], ["Si", "2d", 0, 0.5, 0.75], ["As", "8g", 0.2231, 0.2655, 0.8636]], "relaxed_in": "r²SCAN+rVV10", "starting_structure": "a calculated one from the Open Quantum Materials Database"}, "ground_state": {"method": "r²SCAN+rVV10", "program": "dft", "energy_above_hull_meV_per_atom": 56, "magnetic_order": "none"}, "notes_on_the_results": {"notes": ["The unshifted direct gap is under 0.15 eV. The dipoles grow as one over that gap, and a shift doesn't shrink them, so the absorption near the edge can be far too high. So none of the figures in these notes is given as a value.", "Optical spectrum by independent particles, in the DFT code with r²SCAN+rVV10, without excitons, local fields, phonons or spin–orbit coupling. Every transition is moved up by 0.32 eV, which makes the least direct gap 0.43 eV, as in HSE06. That is also its band gap.", "The transition across r²SCAN+rVV10's least direct gap, at Γ, is allowed: its Kane energy 2|p|²/m is 8.39 eV, as a mean over polarisations (13 across c and 0.00 along c). That is summed over the 2 transitions within about 0.03 eV of the lowest. Another strong one lies only 0.05 eV higher, and isn't counted.", "Averaged over polarisations, absorption reaches 1 per μm (10⁴ cm⁻¹) at 0.50 eV, which is 0.07 eV above the band gap of 0.43 eV, and 10 per μm at 1.47 eV. At 589 nm (2.10 eV) it is 51 per μm.", "Some polarisation reaches 1 per μm at 0.47 eV, and at 0.56 eV all of them do, a spread of 0.09 eV. By axis, it is first reached at 0.47 eV across c and 0.56 eV along c.", "Up to 7 eV, the mean ε₂, smoothed by 0.1 eV, has peaks of 20 at 1.9 eV, 13 at 3.6 eV and 14 at 4.3 eV.", "With the ions held, the mean permittivity is 15.57 in the static limit, for a long-wave index of 3.95 and a birefringence of 0.001. At 589 nm the mean refractive index is 2.79 (2.86 across c and 2.66 along c), with a birefringence of 0.202. That photon's energy lies above the direct gap, so the index there is the real part of a complex one, and can change fast with the wavelength. The mean index doesn't rise from 656 nm to 486, where it is 4.26 and 3.27, so it has no Abbe number.", "Sunlight (AM1.5G) offers 66.8 mA/cm² above the band gap of 0.43 eV, of which a film 500 nm thick on a mirror, with no reflection at its front, absorbs 64.0. With only the radiative loss of a perfect absorber with that gap, the film's efficiency would be 10.4%.", "The shift exceeds the gap that it corrects, so the strength of the absorption near the edge is uncertain. With Pb, spin–orbit coupling could lower the edge by anything from almost nothing to about 1.2 eV, and no value from this spectrum is corrected for that. If p, d or f levels of Pb form a band edge, spin–orbit coupling mixes them, which can shrink the spread between polarisations."], "on_the_method": {"known_error": "Our tests don't cover a spectrum that fails its checks."}}, "run_times": {"this_property": ["HSE06 single point with band energies, 2 runs (8 atoms, 75 k-points): 21 s (bands at 3 k-points) and 26 s (bands at 4 k-points) on 16 vCPUs (Intel Xeon).", "r²SCAN+rVV10 single point with independent-particle optics (8 atoms, 144 k-points, 36-point k-mesh for the optics, 98 bands, k·p interpolation between the k-points): 59 s on 4 vCPUs (Intel Xeon).", "r²SCAN+rVV10 single point with independent-particle optics (8 atoms, 144 k-points, 1 k-point for the optics, 11 empty bands): 57 s on 4 vCPUs (Intel Xeon).", "Together these used 20 vCPU-minutes."]}}